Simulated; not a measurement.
{"formula": "Pd2TiIn", "space_group": "Fm-3m", "property": "relaxed structure and formation energy", "method": {"name": "r²SCAN", "program": "dft", "known_error": "On alloys and other crystals with few anions or none in our tests, it missed measured formation enthalpies by 0.05 eV per atom and volumes by 1.5% on average."}, "notes": ["A learned potential took the relaxation's first steps, and DFT finished it. No distortion of lower symmetry was looked for, except any that an order of spins or orbitals brings, so the crystal may be unstable against one.", "The hull is built from a list of measured and predicted phases of these elements, in the same method. Most of those were relaxed by a learned potential and then loosely by DFT, which in a few left the potential's cell as it was.", "In our tests the cohesive energies of 22 transition metals missed by 0.4 eV per atom on average, and a compound carries its elements' errors in proportion.", "The states at the Fermi level are averaged over about 0.1 eV.", "The relaxed crystal is itself among the listed phases, one from the Materials Project."], "caution": "Some of these results are doubtful; see the notes after them.", "values": {"formation_energy_eV_per_atom": -0.619, "energy_above_hull_meV_per_atom": 0, "cohesive_energy_eV_per_atom": 4.44, "band_gap_eV": 0.0, "states_at_fermi_level_per_eV_per_atom": 0.84, "unenhanced_sommerfeld_coefficient_mJ_per_K2_per_mol_of_atoms": 1.99, "density_g_per_cm3": 9.51, "volume_Å3_per_atom": 16.39, "magnetic_order": "none", "dimensions_of_bonding": 3, "is_polar": false, "nearest_neighbours_Å": {"Pd–In": 2.77, "Pd–Ti": 2.77}, "neighbours": {"Pd": "4 Ti at 2.77 Å, 4 In at 2.77 Å and 6 Pd at 3.20 Å", "Ti": "8 Pd at 2.77 Å and 6 In at 3.20 Å", "In": "8 Pd at 2.77 Å and 6 Ti at 3.20 Å"}, "lowest_mixture_of_other_formulas": [{"formula": "TiPd3In2", "space_group": "Cmmm", "share_of_atoms": 0.625, "formation_energy_eV_per_atom": -0.6, "structure_is_from": "Alexandria"}, {"formula": "Ti2Pd2In", "space_group": "P4_2/mnm", "share_of_atoms": 0.208, "formation_energy_eV_per_atom": -0.544, "structure_is_by_analogy": true}, {"formula": "Ti3Pd5", "space_group": "P4/mmm", "share_of_atoms": 0.167, "formation_energy_eV_per_atom": -0.63, "structure_is_from": "the Materials Project"}], "energy_above_that_mixture_meV_per_atom": -26}, "structure": {"cell": {"a": 6.401}, "sites": [["Pd", "8c", 0.25, 0.25, 0.25], ["Ti", "4a", 0, 0, 0], ["In", "4b", 0.5, 0.5, 0.5]], "relaxed_in": "r²SCAN", "before_relaxation": {"source": "a calculated one from the Materials Cloud three-dimensional crystals database, as copied in the data set Massive Atomic Diversity", "space_group": "Fm-3m", "cell": {"a": 6.359}, "sites": [["Pd", "8c", 0.25, 0.25, 0.25], ["Ti", "4a", 0, 0, 0], ["In", "4b", 0.5, 0.5, 0.5]]}}, "notes_on_the_results": {"notes": ["The formation energy is relative to fcc Pd (ferromagnetic in r²SCAN, unlike the real metal; the moments lower it by about 10 meV per atom), ω-Ti (lower in r²SCAN than its usual form) and tetragonal In.", "Learned potentials relaxed some other structures of this formula and put them higher, and DFT didn't calculate them, so one may still be lower. The nearest is in space group P4/mmm, and is estimated to lie about 25 meV per atom higher.", "No lower state came from starting with parallel or opposed spins."]}, "run_times": {"relaxation_and_ground_state": ["r²SCAN single point, 12 runs: from 2 s (4 atoms, 8×8×8 k-mesh, light settings) to 1.7 min (8 atoms, 256 k-points, spin-polarised, light settings) on 4 vCPUs, summing to 4.7 min.", "r²SCAN relaxation, 3 runs (4 atoms, 4 steps): from 13 s (8×8×8 k-mesh, spin-polarised) to 35 s (15×15×15 k-mesh) on 4 vCPUs (AMD EPYC), summing to 64 s.", "r²SCAN single point with band energies (4 atoms, 9×9×9 k-mesh, bands at 132 k-points): 4 s on 4 vCPUs (AMD EPYC).", "Together these used 23 vCPU-minutes."]}}